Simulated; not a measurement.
{"formula": "AuSe6Cl2", "space_group": "P-1", "property": "magnetic ground state among collinear orders", "method": {"name": "r²SCAN+rVV10", "program": "dft", "known_error": "On insulators without a U in our tests, it told rightly whether a magnet has a net moment or is an antiferromagnet in 124 of 135, missed measured ordered moments by 0.4 μB on average, and gave an order to 9 of 22 that really have none. Its competing phases and elements may have used any of our builds. Put on one zero, their energies agreed within 0.13 meV per atom in nine of ten, but about one magnetic run in fifty ended in another state."}, "notes": ["The moments are spins alone, and a site's is that within a sphere whose radius is about 0.4 of its atom's shortest bond.", "A label such as Se2 counts that element's sites, in the structure's order.", "The values with spin–orbit coupling rest on a further run, with no atom moved and the spins started along c. All the others leave it out.", "Without a U, the gap in r²SCAN+rVV10 of a compound with moments on an open d shell can be several times too narrow."], "caution": "Some of these results are doubtful; see the notes after them.", "structure": {"cell": {"a": 4.242, "b": 7.648, "c": 7.933, "alpha": 67.97, "beta": 84.12, "gamma": 85.08}, "sites": [["Au", "1a", 0, 0, 0], ["Se", "2i", 0.051, 0.5235, 0.7645], ["Se", "2i", 0.1824, 0.7273, 0.2808], ["Se", "2i", 0.1564, 0.2254, 0.478], ["Cl", "2i", 0.4011, 0.866, 0.8318]], "relaxed_in": "r²SCAN+rVV10", "starting_structure": "a calculated one, made by putting other elements into a structure from the Materials Project or the Crystallography Open Database and relaxing it with the learned potential PET-OMat"}, "values": {"magnetic_order": "antiferromagnetic", "kind_of_order_is_decided_in_this_method": true, "net_moment_μB_per_formula_unit": 0.0, "site_moments_μB": {"Au": [0.32, -0.32], "Se2": [0.09, -0.09], "Cl": [0.1, -0.1]}, "with_spin_orbit": {"sizes_of_spin_moments_μB": {"Au": 0.31}}, "without_it_on_the_same_k_points": {"sizes_of_spin_moments_μB": {"Au": 0.32}}, "list_of_orders": [{"order": "the ground state's order (spins opposed in all of the Au–Au pairs at 4.25 Å, none at 7.66 Å and all at 7.93 Å)", "energy_meV_per_magnetic_atom": -15.8}, {"order": "spins opposed in none of the Au–Au pairs at 4.25 Å, all at 7.66 Å and none at 7.93 Å", "energy_meV_per_magnetic_atom": -14.8}, {"order": "spins opposed in none of the Au–Au pairs at 4.25 Å, all at 7.66 Å and all at 7.93 Å", "energy_meV_per_magnetic_atom": -8.1}, {"order": "spins opposed in all of the Au–Au pairs at 4.25 Å, all at 7.66 Å and none at 7.93 Å", "energy_meV_per_magnetic_atom": -7.4}, {"order": "parallel spins", "energy_meV_per_magnetic_atom": 0}]}, "ground_state": {"method": "r²SCAN+rVV10", "program": "dft", "energy_above_hull_meV_per_atom": 46}, "notes_on_the_results": {"notes": ["By their coarse meshes of k-points, the list's energies can be several meV off.", "Spins are opposed in all of the Au–Au pairs at 4.24 Å. The spins form alternating (101) layers, 3.8 Å apart.", "This is the lowest state found from 13 collinear starts. The list's distances and energies, per Au, are from rougher runs with fewer k-points, on the structure relaxed from parallel spins. With the two compared states relaxed and with the full k-points, this state lies 15.1 meV per Au below parallel spins. The list leaves out further states, from −5.7 up.", "By our own fit to the orders' energies, the couplings compete. So a non-collinear order, which this search leaves out, may be lower."]}}